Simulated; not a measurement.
{"material": "amorphous Si₁₇Te₇₀Se₁₃", "nominal_atomic_percent": {"Se": 13.0, "Si": 17.0, "Te": 70.0}, "how_its_cells_were_made": "A learned potential (a NEP) cooled 6 melts of about 100 atoms (starting temperature 1200 K) at 0.7 K/ps, under 0.3 GPa, and another, PET-MAD, annealed them. VASP, in r²SCAN+rVV10 without spin, then relaxed each glass's atoms and volume at 0 K. The melts were cooled under a load, which was chosen to bring six trial glasses near their measured densities. So fast a quench leaves more disorder than a real glass has, and the composition may really crystallise or unmix.", "cells": 6, "density": {"method": "The volume that VASP's r²SCAN+rVV10 gave after the learned potential's quench.", "known_error": "It was about 4% under the measured density in 32 chalcogenide glasses and films.", "g_per_cm3": 4.9}, "thermal_conductivity": {"method": "Calculated by the harmonic theory of Allen and Feldman, in r²SCAN+rVV10 without spin, by our plane-wave PAW DFT code. That relaxed each cell's atoms again at its volume, to 0.003 eV/Å, and found its force constants by perturbation theory, at 300 eV and Γ. They were interpolated to 4×4×4 wavevectors, with the long-ranged forces of the Born charges. Those forces are left out in cells 1, 2, 3, 4 and 6, and the levels there are smeared by 0.05 eV. A mode's diffusivity sums its couplings to the others by the heat flux, and we gave that sum's delta function a Gaussian's standard deviation of 0.29 to 0.3 meV, which is four spacings of the lower half of the modes. The modes have Bose–Einstein statistics, and the structure is frozen at every temperature. Anharmonicity, the long free paths of sound waves, any electrons' heat and a film's interfaces are left out.", "known_error": "It usually reads low, and it failed its check on changes. For about 35 chalcogenide glasses and films at room temperature, it gave a median of about 0.75 of the measured value, and 0.6 to 1.15 for eight in ten. Most bulk selenides read about 0.7, as did Ge₂Sb₂Te₅, the best-measured film, while one laboratory's films and two Te-rich glasses mostly read high. It followed the changes among bulk Ge–Ga–Se glasses, but among like tellurides it did worse than assuming none. Other temperatures are unchecked, and many such glasses soften or crystallise below 600 K.", "numerical_tests": "In tests on about ten chalcogenide cells, another k-point moved the value at 300 K by up to 4%, and the recommended 500 eV by about 1% at most. Leaving out the Born charges' forces lowered it by 2 to 6%. VASP's force constants, with our own sum, gave 7% more in one cell. Twice the atoms moved GeSe₂'s by −1 ± 3%.", "cautions": ["Some of these results are doubtful; see the notes after them."], "at_300_k_w_per_m_k": 0.118, "its_standard_error_over_the_cells": 0.003, "by_cell_at_300_k_w_per_m_k": {"1": 0.124, "2": 0.115, "3": 0.127, "4": 0.116, "5": 0.109, "6": 0.12}, "thermal_diffusivity_at_300_k_mm2_per_s": 0.107, "by_temperature_w_per_m_k": {"100 K": 0.112, "150 K": 0.116, "200 K": 0.117, "250 K": 0.118, "300 K": 0.118, "400 K": 0.119, "500 K": 0.119, "600 K": 0.119}, "notes_on_the_results": {"cautions": ["In cells 2 and 3, some interpolated modes away from Γ are imaginary, and are left out.", "Cell 6: Its response to a field was very uneven, or off by over 10% by the program's estimate, so it was run again without the field."]}}, "minimum_thermal_conductivity": {"method": "Cahill and Pohl's formula, for comparison, with the speeds of sound from Voigt's averages of VASP's r²SCAN+rVV10 elastic constants. For those a learned potential proposed how the ions follow a strain.", "known_error": "It reads high. For about 35 chalcogenides, the value at 300 K was a median 1.3 times the measured one, and 1.1 to 2.1 for eight in ten. Such cells' Young's moduli average about 14% under the measured ones, so the speeds are probably a little low.", "longitudinal_and_transverse_speeds_km_per_s": [2.15, 1.15], "at_300_k_w_per_m_k": 0.23, "at_high_temperature_w_per_m_k": 0.23}, "thermodynamics": {"method": "Our harmonic sums over the same r²SCAN+rVV10 modes of our DFT code, at constant volume.", "known_error": "They weren't checked against measurements. They leave out anharmonicity, expansion, the glass transition and the configurational entropy.", "heat_capacity_j_per_g_k": {"100 K": 0.176, "150 K": 0.2, "200 K": 0.213, "250 K": 0.221, "300 K": 0.226, "400 K": 0.231, "500 K": 0.234, "600 K": 0.235}, "vibrational_entropy_at_300_k_j_per_k_and_mole_of_atoms": 45.4, "zero_point_energy_mev_per_atom": 25.1}, "vibrations": {"method": "Our sums over the same harmonic r²SCAN+rVV10 modes and Allen–Feldman diffusivities of our DFT code, with the cells pooled. A participation ratio is 1 where all atoms share a mode's energy equally.", "known_error": "They weren't checked against measurements. In four cells of various glasses, VASP's wavenumbers agreed within about 5 cm⁻¹ (root mean square). So small a cell describes the lowest band poorly, and overstates a localised mode's participation ratio.", "columns": ["per cent of the modes", "their mean diffusivity in mm²/s", "per cent of the conductivity at 300 K", "their mean participation ratio at Γ", "per cent of the infrared intensity at Γ, by the Born charges of cell 5"], "by_wavenumber_per_cm": {"0 to 50": [22.9, 0.256, 57.8, 0.41, 4.6], "50 to 100": [31.3, 0.114, 35.0, 0.37, 14.4], "100 to 150": [15.4, 0.03, 4.4, 0.15, 11.5], "150 to 200": [12.4, 0.015, 1.7, 0.1, 4.9], "200 to 250": [1.3, 0.002, 0.0, 0.04, 0.5], "250 to 300": [0.4, 0.002, 0.0, 0.03, 2.0], "300 to 350": [5.9, 0.01, 0.5, 0.04, 32.0], "350 to 400": [5.9, 0.01, 0.4, 0.05, 22.1], "400 to 450": [3.2, 0.006, 0.1, 0.05, 7.5], "450 to 500": [1.2, 0.001, 0.0, 0.03, 0.2], "500 to 550": [0.1, 0.0, 0.0, 0.02, 0.2]}}, "run_times": ["r²SCAN+rVV10 relaxation, perturbation theory and Allen–Feldman sums in our DFT code, 5 runs (100 atoms): 2,469 to 3,442 s each on 16 vCPUs (AMD EPYC).", "r²SCAN+rVV10 relaxation, perturbation theory with a field and Allen–Feldman sums in our DFT code, 2 runs (100 atoms): 2,517 to 2,855 s each on 16 vCPUs (AMD EPYC)."]}